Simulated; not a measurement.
{"series": "Zr adatoms at steps of Pd", "what_changes": "the step", "about": "These values are gathered from the members' own records, and the series may have further members that aren't given here. A pair of members is compared in the methods that have both. The methods disagree on it if two put it in opposite orders, each by more than any stated margin, and it's otherwise too close to tell if one is within that margin. Signs are counted likewise. A percentage is null where the mean size is within the margin. Agreement between methods doesn't show that they're right.", "quantities": [{"quantity": "barrier for hopping along the step's foot, in eV", "methods_and_checks": ["Plane-wave PAW in the DFT code. Sites and paths were searched on a learned potential that was corrected to each member's first method, and were converged in every semilocal one, while any hybrid's values are single points. The steps lie only four to six rows apart, and wider terraces weren't tried. That, the slab's thinness and its k-mesh can each move a small value by a large part of itself. A barrier for hopping is the highest saddle on the lowest route that was found from the adatom's lowest site to a copy of it, less that site's energy. Against 5 measured barriers along steps, r²SCAN+rVV10's median error is 35% (0.27 eV), and against 10 measured Ehrlich–Schwoebel barriers it is 0.15 eV (120% of their mean size), with 0.68 eV the worst. PBEsol's are 39% and 136%, and RPBE's 30% and 98%. Always guessing the median measured value would err by 18% and 0.05 eV (44%), so both miss our marks. It was noticed afterwards that one measured descent probably counts from a trap at the step's brink. Counted so, r²SCAN+rVV10's median error falls to 0.10 eV (85%), which still misses. Real steps have kinks, at which descent can be easier."], "members": [{"member": "a B step (with a triangular microfacet) of Pd(111)", "note": "Its own record lists a doubt, and the adatom is only metastable on the surface.", "PBEsol": 0.389, "r²SCAN+rVV10": 0.437, "RPBE": 0.291}, {"member": "a close-packed step of Pd(100)", "note": "Its own record lists a doubt, and the adatom is only metastable on the surface.", "PBEsol": 0.709, "r²SCAN+rVV10": 0.7, "RPBE": 0.657}, {"member": "an A step (with a square microfacet) of Pd(111)", "note": "Its own record lists a doubt, and the adatom is only metastable on the surface.", "PBEsol": 0.58, "r²SCAN+rVV10": 0.555, "RPBE": 0.555}], "agreement": {"margin": 0.02, "all methods": {"on_each_member's_sign": {"agree": 3, "disagree": 0}, "on_each_pair's_order": {"agree": 3, "disagree": 0}}, "r²SCAN+rVV10 against PBEsol": {"on_each_member's_sign": {"agree": 3, "disagree": 0}, "on_each_pair's_order": {"agree": 3, "disagree": 0}, "mean_difference": 0.00467, "mean_absolute_difference_as_percent_of_the_mean_size": 4.9, "mean_absolute_difference_in_changes_between_members_as_percent_of_their_mean_size": 22.8}, "RPBE against PBEsol": {"on_each_member's_sign": {"agree": 3, "disagree": 0}, "on_each_pair's_order": {"agree": 3, "disagree": 0}, "mean_difference": -0.0583, "mean_absolute_difference_as_percent_of_the_mean_size": 10.4, "mean_absolute_difference_in_changes_between_members_as_percent_of_their_mean_size": 22.8}}}, {"quantity": "Ehrlich–Schwoebel barrier, by a hop, in eV", "methods_and_checks": ["Plane-wave PAW in the DFT code. Sites and paths were searched on a learned potential that was corrected to each member's first method, and were converged in every semilocal one, while any hybrid's values are single points. The steps lie only four to six rows apart, and wider terraces weren't tried. That, the slab's thinness and its k-mesh can each move a small value by a large part of itself. An Ehrlich–Schwoebel barrier is the descent's saddle less that of the terrace's hop. Against 5 measured barriers along steps, r²SCAN+rVV10's median error is 35% (0.27 eV), and against 10 measured Ehrlich–Schwoebel barriers it is 0.15 eV (120% of their mean size), with 0.68 eV the worst. PBEsol's are 39% and 136%, and RPBE's 30% and 98%. Always guessing the median measured value would err by 18% and 0.05 eV (44%), so both miss our marks. It was noticed afterwards that one measured descent probably counts from a trap at the step's brink. Counted so, r²SCAN+rVV10's median error falls to 0.10 eV (85%), which still misses. Real steps have kinks, at which descent can be easier."], "members": [{"member": "a B step (with a triangular microfacet) of Pd(111)", "note": "Its own record lists a doubt, and the adatom is only metastable on the surface.", "PBEsol": 1.2, "r²SCAN+rVV10": 1.254, "RPBE": 1.142}, {"member": "a close-packed step of Pd(100)", "note": "Its own record lists a doubt, and the adatom is only metastable on the surface.", "PBEsol": 0.872, "r²SCAN+rVV10": 0.972, "RPBE": 0.835}, {"member": "an A step (with a square microfacet) of Pd(111)", "note": "Its own record lists a doubt, and the adatom is only metastable on the surface.", "PBEsol": 1.235, "r²SCAN+rVV10": 1.328, "RPBE": 1.209}], "agreement": {"margin": 0.02, "all methods": {"on_each_member's_sign": {"agree": 3, "disagree": 0}, "on_each_pair's_order": {"agree": 3, "disagree": 0}}, "r²SCAN+rVV10 against PBEsol": {"on_each_member's_sign": {"agree": 3, "disagree": 0}, "on_each_pair's_order": {"agree": 3, "disagree": 0}, "mean_difference": 0.0823, "mean_absolute_difference_as_percent_of_the_mean_size": 7.5, "mean_absolute_difference_in_changes_between_members_as_percent_of_their_mean_size": 12.7}, "RPBE against PBEsol": {"on_each_member's_sign": {"agree": 3, "disagree": 0}, "on_each_pair's_order": {"agree": 3, "disagree": 0}, "mean_difference": -0.0403, "mean_absolute_difference_as_percent_of_the_mean_size": 3.7, "mean_absolute_difference_in_changes_between_members_as_percent_of_their_mean_size": 8.8}}}, {"quantity": "Ehrlich–Schwoebel barrier, by exchange, in eV", "methods_and_checks": ["Plane-wave PAW in the DFT code. Sites and paths were searched on a learned potential that was corrected to each member's first method, and were converged in every semilocal one, while any hybrid's values are single points. The steps lie only four to six rows apart, and wider terraces weren't tried. That, the slab's thinness and its k-mesh can each move a small value by a large part of itself. An Ehrlich–Schwoebel barrier is the descent's saddle less that of the terrace's hop. Against 5 measured barriers along steps, r²SCAN+rVV10's median error is 35% (0.27 eV), and against 10 measured Ehrlich–Schwoebel barriers it is 0.15 eV (120% of their mean size), with 0.68 eV the worst. PBEsol's are 39% and 136%, and RPBE's 30% and 98%. Always guessing the median measured value would err by 18% and 0.05 eV (44%), so both miss our marks. It was noticed afterwards that one measured descent probably counts from a trap at the step's brink. Counted so, r²SCAN+rVV10's median error falls to 0.10 eV (85%), which still misses. Real steps have kinks, at which descent can be easier."], "members": [{"member": "a B step (with a triangular microfacet) of Pd(111)", "note": "Its own record lists a doubt, and the adatom is only metastable on the surface.", "PBEsol": -0.012, "r²SCAN+rVV10": 0.032, "RPBE": -0.004}, {"member": "a close-packed step of Pd(100)", "note": "Its own record lists a doubt, and the adatom is only metastable on the surface.", "PBEsol": -0.851, "r²SCAN+rVV10": -0.87, "RPBE": -0.956}, {"member": "an A step (with a square microfacet) of Pd(111)", "note": "Its own record lists a doubt, and the adatom is only metastable on the surface.", "PBEsol": 0.155, "r²SCAN+rVV10": 0.194, "RPBE": 0.135}], "agreement": {"margin": 0.02, "all methods": {"on_each_member's_sign": {"agree": 2, "disagree": 0, "too_close_to_tell": 1}, "on_each_pair's_order": {"agree": 3, "disagree": 0}}, "r²SCAN+rVV10 against PBEsol": {"on_each_member's_sign": {"agree": 2, "disagree": 0, "too_close_to_tell": 1}, "on_each_pair's_order": {"agree": 3, "disagree": 0}, "mean_difference": 0.0213, "mean_absolute_difference_as_percent_of_the_mean_size": 10.0, "mean_absolute_difference_in_changes_between_members_as_percent_of_their_mean_size": 6.3}, "RPBE against PBEsol": {"on_each_member's_sign": {"agree": 2, "disagree": 0, "too_close_to_tell": 1}, "on_each_pair's_order": {"agree": 3, "disagree": 0}, "mean_difference": -0.039, "mean_absolute_difference_as_percent_of_the_mean_size": 13.1, "mean_absolute_difference_in_changes_between_members_as_percent_of_their_mean_size": 11.2}}}, {"quantity": "energy at the step's foot, from the terrace, in eV", "methods_and_checks": ["Plane-wave PAW in the DFT code. Sites and paths were searched on a learned potential that was corrected to each member's first method, and were converged in every semilocal one, while any hybrid's values are single points. The steps lie only four to six rows apart, and wider terraces weren't tried. That, the slab's thinness and its k-mesh can each move a small value by a large part of itself. It is negative where the step's foot binds the adatom more strongly than the terrace does. It wasn't checked against measurements."], "members": [{"member": "a B step (with a triangular microfacet) of Pd(111)", "note": "Its own record lists a doubt, and the adatom is only metastable on the surface.", "PBEsol": -1.254, "RPBE": -1.151}, {"member": "a close-packed step of Pd(100)", "note": "Its own record lists a doubt, and the adatom is only metastable on the surface.", "PBEsol": -0.666, "r²SCAN+rVV10": -0.621, "RPBE": -0.558}, {"member": "an A step (with a square microfacet) of Pd(111)", "note": "Its own record lists a doubt, and the adatom is only metastable on the surface.", "PBEsol": -1.36, "r²SCAN+rVV10": -1.385, "RPBE": -1.235}]}, {"quantity": "adsorption energy at the step's foot, in eV", "methods_and_checks": ["Plane-wave PAW in the DFT code. Sites and paths were searched on a learned potential that was corrected to each member's first method, and were converged in every semilocal one, while any hybrid's values are single points. The steps lie only four to six rows apart, and wider terraces weren't tried. That, the slab's thinness and its k-mesh can each move a small value by a large part of itself. An adsorption energy is from the clean slab and the free atom, and is negative where the atom binds. Against 26 measured adsorption energies of metal atoms, nearly all on metals, r²SCAN+rVV10's median error is 26% (0.53 eV; always guessing the measured median gives 15%), and it binds too strongly in 21. That misses our mark of 10%."], "members": [{"member": "a B step (with a triangular microfacet) of Pd(111)", "note": "Its own record lists a doubt, and the adatom is only metastable on the surface.", "PBEsol": -9.28, "r²SCAN+rVV10": -8.429, "RPBE": -7.777}, {"member": "a close-packed step of Pd(100)", "note": "Its own record lists a doubt, and the adatom is only metastable on the surface.", "PBEsol": -9.412, "r²SCAN+rVV10": -8.557, "RPBE": -7.906}, {"member": "an A step (with a square microfacet) of Pd(111)", "note": "Its own record lists a doubt, and the adatom is only metastable on the surface.", "PBEsol": -9.39, "r²SCAN+rVV10": -8.512, "RPBE": -7.886}], "agreement": {"margin": 0.02, "all methods": {"on_each_member's_sign": {"agree": 3, "disagree": 0}, "on_each_pair's_order": {"agree": 2, "disagree": 0, "too_close_to_tell": 1}}, "r²SCAN+rVV10 against PBEsol": {"on_each_member's_sign": {"agree": 3, "disagree": 0}, "on_each_pair's_order": {"agree": 3, "disagree": 0}, "mean_difference": 0.861, "mean_absolute_difference_as_percent_of_the_mean_size": 9.2, "mean_absolute_difference_in_changes_between_members_as_percent_of_their_mean_size": 20.5}, "RPBE against PBEsol": {"on_each_member's_sign": {"agree": 3, "disagree": 0}, "on_each_pair's_order": {"agree": 2, "disagree": 0, "too_close_to_tell": 1}, "mean_difference": 1.5, "mean_absolute_difference_as_percent_of_the_mean_size": 16.1, "mean_absolute_difference_in_changes_between_members_as_percent_of_their_mean_size": 2.3}}}]}